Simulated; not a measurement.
{"material": "amorphous Hf₀.₈Y₀.₂O₁.₉ on Si", "family": "amorphous insulators on silicon, germanium and other cubic channels", "design": {"channel": "Si", "host": "Hf", "guest": "Y", "share": 0.2, "nitrogen": 0}, "what": "one cell of amorphous Hf₀.₈Y₀.₂O₁.₉", "formula": "Hf24Y6O57", "method": "Quenched from the melt with the learned potential PET-MAD, which also gave the vibrations, and relaxed with its cell in r²SCAN (our DFT code). The gap with vibrations is from one snapshot, so its difference from the gap at rest is noisy. A gap is at Γ. It passes over one filled level for every 20 anions, and up to as many empty ones that are spread over fewer than ten atoms. The optical permittivity is from r²SCAN in VASP.", "check_against_measurements": {"summary": "This method failed its check, against internal photoemission from one group on 12 channels and photoemission from seven groups on silicon. Between channels, a change in the insulator's conduction edge over the channel's valence edge was 0.68 eV off (root mean square), where 0.5 was allowed and predicting no change gives 0.70. A change of insulator was 0.69 eV off for electrons, against 0.64, and 0.87 for holes, against 0.92. Without silica, both were about twice as far off as predicting no change. Against internal photoemission, the conduction edges of insulators other than silica lay 0.5 eV too low on silicon, on average, and 0.5 eV too high on germanium. Barriers for holes were 0.7 eV too high on average, and Al₂O₃'s and HfO₂'s on silicon 0.9 to 2.3 eV too high. Nine of the alloy channels weren't compared, SiGe among them. The channel's gap, which the barrier for electrons subtracts, is unchecked, as are the density, the permittivity and the bonds.", "properties": {}}, "caveats": ["By our own rule, a cell is partly crystallised if its cations' strongest Bragg peak is over half a perfect crystal's. Glassy ones have 0.15 to 0.4 of it, and some lie between.", "The hybrid's gaps of these glasses can miss those of real films by about 2 eV either way. Silica's is 9.9 eV against a measured 8.9 (Afanas'ev and Stesmans, 2000)."], "quench_ps": 13.8, "partly_crystallised": true, "density_g_cm3": 8.553, "optical_permittivity_zz": 4.242, "gap_ev": {"r2scan": 4.53, "hse06": 5.632, "dielectric_dependent_pbe0": 6.262, "dielectric_dependent_pbe0_with_vibrations": 6.224}, "cations": {"Hf": {"anions_around": 6.375, "median_bond_angstrom": 2.108}, "Y": {"anions_around": 8.0, "median_bond_angstrom": 2.358}}, "largest_force_left_ev_angstrom": 0.027, "structure_from_learned_potential": {"lattice_angstrom": [[10.371, 0.0, 0.0], [0.0, 10.371, 0.0], [0.0, 0.0, 10.371]], "sites_fractional": [["O", 0.551, 0.7685, 0.3742], ["Hf", 0.3462, 0.0638, 0.8151], ["O", 0.8476, 0.8631, 0.7937], ["O", 0.0303, 0.467, 0.3302], ["Hf", 0.5396, 0.2495, 0.6402], ["O", 0.9169, 0.3332, 0.1293], ["O", 0.9398, 0.8298, 0.0236], ["O", 0.9511, 0.1043, 0.8354], ["Hf", 0.2702, 0.0773, 0.1433], ["O", 0.4654, 0.226, 0.834], ["Hf", 0.2752, 0.7435, 0.7038], ["Hf", 0.7748, 0.7557, 0.9711], ["O", 0.4335, 0.0396, 0.0009], ["O", 0.6267, 0.084, 0.1673], ["Y", 0.0668, 0.917, 0.8457], ["Hf", 0.8151, 0.7078, 0.666], ["O", 0.9278, 0.5771, 0.7664], ["Hf", 0.5181, 0.8798, 0.5459], ["O", 0.2106, 0.6717, 0.2236], ["O", 0.9789, 0.0724, 0.5453], ["O", 0.4722, 0.5249, 0.2222], ["O", 0.1079, 0.8405, 0.6422], ["Hf", 0.5333, 0.2401, 0.0165], ["O", 0.7298, 0.8599, 0.5556], ["O", 0.8948, 0.3383, 0.6425], ["Y", 0.7708, 0.4284, 0.4991], ["Hf", 0.1583, 0.9796, 0.5075], ["O", 0.3394, 0.6033, 0.8642], ["O", 0.1831, 0.082, 0.3299], ["O", 0.7321, 0.1998, 0.9555], ["O", 0.1554, 0.2457, 0.1432], ["Hf", 0.2754, 0.407, 0.5612], ["Hf", 0.5362, 0.9114, 0.1187], ["O", 0.3845, 0.2444, 0.513], ["Hf", 0.7859, 0.1871, 0.1723], ["O", 0.5742, 0.4435, 0.9603], ["O", 0.1138, 0.5446, 0.0273], ["Hf", 0.7881, 0.044, 0.483], ["O", 0.4327, 0.4304, 0.6657], ["O", 0.1951, 0.0807, 0.6867], ["O", 0.1871, 0.1032, 0.9454], ["O", 0.169, 0.8971, 0.0957], ["O", 0.5937, 0.0335, 0.4445], ["Hf", 0.0434, 0.2309, 0.6805], ["O", 0.1772, 0.5813, 0.6388], ["O", 0.0002, 0.352, 0.8777], ["O", 0.4754, 0.0268, 0.6748], ["O", 0.6543, 0.3998, 0.7095], ["Y", 0.1005, 0.6519, 0.4238], ["O", 0.716, 0.1183, 0.6661], ["Hf", 0.5155, 0.5543, 0.7836], ["Hf", 0.1064, 0.5194, 0.8222], ["O", 0.399, 0.2361, 0.1509], ["O", 0.933, 0.7023, 0.244], ["O", 0.8267, 0.919, 0.3263], ["O", 0.6255, 0.291, 0.4707], ["O", 0.6693, 0.7427, 0.139], ["O", 0.8145, 0.5597, 0.0322], ["Hf", 0.765, 0.0446, 0.832], ["Hf", 0.9719, 0.5282, 0.158], ["O", 0.6637, 0.9212, 0.955], ["O", 0.3235, 0.8538, 0.52], ["Y", 0.0507, 0.2517, 0.3261], ["Hf", 0.2394, 0.7159, 0.0314], ["Hf", 0.7574, 0.7269, 0.3731], ["Hf", 0.0344, 0.2112, 0.0035], ["O", 0.1897, 0.3564, 0.7377], ["Hf", 0.3916, 0.6683, 0.3012], ["O", 0.0872, 0.8568, 0.3749], ["O", 0.3065, 0.5553, 0.433], ["O", 0.1254, 0.2925, 0.5119], ["Y", 0.495, 0.1866, 0.3358], ["O", 0.6877, 0.6144, 0.5506], ["Y", 0.7979, 0.4203, 0.8508], ["O", 0.6452, 0.3265, 0.1739], ["O", 0.752, 0.5387, 0.3019], ["O", 0.4098, 0.987, 0.2479], ["O", 0.1284, 0.7158, 0.8597], ["Hf", 0.6403, 0.5193, 0.1418], ["Hf", 0.9935, 0.888, 0.2067], ["O", 0.6909, 0.6487, 0.8219], ["O", 0.4147, 0.7569, 0.1034], ["O", 0.4741, 0.7247, 0.6781], ["O", 0.8383, 0.1957, 0.3566], ["O", 0.9077, 0.6743, 0.4981], ["O", 0.2971, 0.8786, 0.8449], ["O", 0.9438, 0.0754, 0.1241]]}, "structure_after_r2scan": {"lattice_angstrom": [[10.726, 0.026, 0.179], [0.026, 10.206, 0.028], [0.179, 0.028, 10.164]], "sites_fractional": [["O", 0.5542, 0.7787, 0.3661], ["Hf", 0.342, 0.0686, 0.8132], ["O", 0.8534, 0.863, 0.7848], ["O", 0.0084, 0.4614, 0.3388], ["Hf", 0.5403, 0.2498, 0.6385], ["O", 0.9098, 0.3275, 0.1287], ["O", 0.9371, 0.8393, 0.0178], ["O", 0.957, 0.1023, 0.8384], ["Hf", 0.2728, 0.0815, 0.145], ["O", 0.4624, 0.2293, 0.8359], ["Hf", 0.2824, 0.7376, 0.7027], ["Hf", 0.7811, 0.755, 0.9685], ["O", 0.4325, 0.0334, 0.997], ["O", 0.6218, 0.0853, 0.1616], ["Y", 0.0735, 0.9133, 0.8464], ["Hf", 0.8103, 0.7091, 0.6608], ["O", 0.9237, 0.5837, 0.7681], ["Hf", 0.5187, 0.8855, 0.5406], ["O", 0.2177, 0.6601, 0.2307], ["O", 0.9818, 0.0757, 0.5356], ["O", 0.4814, 0.5305, 0.2431], ["O", 0.1159, 0.8318, 0.6422], ["Hf", 0.5356, 0.238, 0.0147], ["O", 0.72, 0.8605, 0.5562], ["O", 0.8974, 0.3368, 0.638], ["Y", 0.7746, 0.4213, 0.4894], ["Hf", 0.16, 0.972, 0.5056], ["O", 0.3542, 0.6109, 0.8719], ["O", 0.1781, 0.0746, 0.3261], ["O", 0.733, 0.2027, 0.9534], ["O", 0.1517, 0.2491, 0.1493], ["Hf", 0.28, 0.403, 0.5699], ["Hf", 0.5345, 0.9103, 0.1189], ["O", 0.3866, 0.2412, 0.5167], ["Hf", 0.7822, 0.1827, 0.173], ["O", 0.5743, 0.4447, 0.9626], ["O", 0.1014, 0.5405, 0.0334], ["Hf", 0.7888, 0.0431, 0.4852], ["O", 0.4341, 0.4318, 0.6691], ["O", 0.191, 0.0781, 0.6844], ["O", 0.1894, 0.1041, 0.9491], ["O", 0.1692, 0.8895, 0.0939], ["O", 0.6028, 0.0448, 0.4436], ["Hf", 0.0439, 0.2311, 0.68], ["O", 0.1763, 0.5768, 0.646], ["O", 0.9909, 0.3496, 0.8758], ["O", 0.4723, 0.0341, 0.6696], ["O", 0.6547, 0.3993, 0.7073], ["Y", 0.0975, 0.64, 0.4281], ["O", 0.7172, 0.1182, 0.6694], ["Hf", 0.5203, 0.5564, 0.7824], ["Hf", 0.0916, 0.5203, 0.8246], ["O", 0.3976, 0.2396, 0.1476], ["O", 0.9316, 0.7046, 0.2363], ["O", 0.8294, 0.9222, 0.3248], ["O", 0.6173, 0.3052, 0.466], ["O", 0.6693, 0.7412, 0.1364], ["O", 0.8115, 0.5568, 0.0272], ["Hf", 0.7755, 0.0449, 0.8334], ["Hf", 0.9552, 0.5227, 0.162], ["O", 0.6702, 0.9231, 0.9545], ["O", 0.3287, 0.852, 0.5119], ["Y", 0.0418, 0.2432, 0.3362], ["Hf", 0.2448, 0.7064, 0.0372], ["Hf", 0.7564, 0.7267, 0.3674], ["Hf", 0.038, 0.2132, 0.0079], ["O", 0.1861, 0.3518, 0.7467], ["Hf", 0.39, 0.6767, 0.3123], ["O", 0.086, 0.848, 0.3754], ["O", 0.3056, 0.558, 0.444], ["O", 0.1334, 0.2966, 0.5101], ["Y", 0.4979, 0.1954, 0.333], ["O", 0.6922, 0.6133, 0.5391], ["Y", 0.7946, 0.4164, 0.8469], ["O", 0.6442, 0.325, 0.1762], ["O", 0.7599, 0.5366, 0.2911], ["O", 0.4092, 0.9921, 0.2522], ["O", 0.1389, 0.7103, 0.8653], ["Hf", 0.6362, 0.5212, 0.1419], ["Hf", 0.998, 0.8878, 0.2051], ["O", 0.6892, 0.6517, 0.8204], ["O", 0.4131, 0.7576, 0.1101], ["O", 0.4772, 0.726, 0.6713], ["O", 0.8287, 0.2026, 0.3613], ["O", 0.9062, 0.684, 0.4926], ["O", 0.2964, 0.8812, 0.8359], ["O", 0.946, 0.0777, 0.13]]}, "run_times": ["r²SCAN and HSE06 on the channel's crystal in our DFT code (8 atoms): 26 s on 16 vCPUs (Intel Xeon).", "melt, quench and vibrations of the glass with PET-MAD, 6 runs (87 atoms): 1,227 to 1,283 s each on 4 vCPUs (AMD EPYC).", "r²SCAN relaxation of the glass in our DFT code, 6 runs (87 atoms): 89 to 566 s each on 16 vCPUs (AMD EPYC, Intel Xeon).", "levels of the glass in our DFT code, once with HSE06 and twice with dielectric-dependent PBE0, 6 runs (87 atoms): 328 to 394 s each on 16 vCPUs (AMD EPYC).", "melt and quench of the insulator on the channel with PET-MAD, 10 runs (220 atoms): 1,067 to 1,409 s each on 16 vCPUs (AMD EPYC).", "r²SCAN relaxation of the stack in our DFT code, 10 runs (220 atoms): 139 to 474 s each on 16 vCPUs (AMD EPYC, Intel Xeon)."]}